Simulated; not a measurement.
{"formula": "Y2Pd3PtAl4", "space_group": "P-4m2", "property": "electric field gradients and quadrupole couplings", "method": {"name": "r²SCAN", "program": "dft", "known_error": "In our tests on 74 crystals, 83 quadrupole couplings of various elements lay typically 10% from the measured ones, and within 25% four times in five, though small ones can be far off."}, "notes": ["Spin–orbit coupling is left out, which can move the gradients at and beside Pt. In our tests it moved some heavy elements' by next to nothing, and Bi's in Bi₂Se₃ by over half."], "caution": "Some of these results are doubtful; see the notes after them.", "values": {"sites": null}, "structure": {"cell": {"a": 4.253, "c": 10.148}, "sites": [["Y", "2g", 0, 0.5, 0.2464], ["Pd", "1a", 0, 0, 0], ["Pd", "2g", 0, 0.5, 0.6323], ["Pt", "1b", 0.5, 0.5, 0], ["Al", "1c", 0.5, 0.5, 0.5], ["Al", "1d", 0, 0, 0.5], ["Al", "2g", 0, 0.5, 0.8725]], "relaxed_in": "r²SCAN", "starting_structure": "a calculated one from the Alexandria database"}, "ground_state": {"method": "r²SCAN", "program": "dft", "energy_above_hull_meV_per_atom": 60, "magnetic_order": "none"}, "notes_on_the_results": {"notes": ["The gradients are for atoms at rest. Vzz is the tensor's principal value of largest size, in 10²¹ V/m², and η its asymmetry. A site's number counts its element's sites in the structure's order. None is given as a value, since a gradient at Pt didn't settle.", "The gradient at Pt didn't settle, since its Vzz of about −0.42 changes by 0.27 on a coarser mesh of k-points.", "Vzz at other sites: Y +2.53, Pd1 +4.65, Pd2 +2.49, Al1 −0.34, Al2 −0.24, Al3 +0.95.", "At another element's site that isn't called unsure, a coarser mesh of k-points may change the gradient by up to a quarter, or by 0.04 × 10²¹ V/m² where it is small."]}, "run_times": {"this_property": ["r²SCAN single point with electric field gradients (10 atoms, 2,250 k-points, 800 eV cutoff): 68 s on 16 vCPUs (AMD EPYC).", "r²SCAN single point with electric field gradients (10 atoms, 1,024 k-points, 800 eV cutoff): 1.8 min on 4 vCPUs (AMD EPYC).", "Together these used 25 vCPU-minutes."]}}